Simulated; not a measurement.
{"formula": "AgZnGaTe3", "space_group": "Cm", "property": "self-trapping of a carrier as a small polaron", "of": {"carrier": "electron"}, "method": {"name": "r²SCAN+rVV10 supercell at one k-point, searched from several distortions in PBEsol, with the carrier's self-interaction avoided by taking its energy from an orbital of the distorted, neutral cell and its forces from a run with a twentieth of it, and corrected for the cell's size", "program": "VASP 6.6.1, with our DFT code for the permittivities, and pydefect 0.10.1 for the correction", "known_error": "In 34 cases in oxides and halides, of which only three were free holes, it agreed with measurement on whether a carrier traps itself."}, "notes": ["A starting distortion around a single atom was calculated for Ga, and for no other element.", "Only a few of the crystal's bonds and sites were distorted, so a trap elsewhere isn't ruled out.", "The values leave out spin–orbit coupling.", "The remaining notes are on the crystal's structure and ground state.", "r²SCAN+rVV10 puts Cu's and Ag's filled d levels too high, so such a compound's gap is typically 0.6 to 1.1 eV too narrow, and can close.", "With spin–orbit coupling a gap in r²SCAN+rVV10 is usually too narrow, so it needn't be nearer the real one than the gap without."], "structure": {"cell": {"a": 14.475, "b": 4.325, "c": 6.264, "beta": 115.54}, "sites": [["Ag", "2a", 0, 0, 0], ["Zn", "2a", 0.3327, 0, 0.3272], ["Ga", "2a", 0.6645, 0, 0.6748], ["Te", "2a", 0.1719, 0, 0.4286], ["Te", "2a", 0.4971, 0, 0.7254], ["Te", "2a", 0.8269, 0, 0.0819]], "relaxed_in": "r²SCAN+rVV10", "starting_structure": "a calculated one, made by putting other elements into a structure from the Materials Project or the Crystallography Open Database and relaxing it with the learned potential PET-OMat"}, "values": {"trapping_energy_eV": 0.0}, "ground_state": {"method": "r²SCAN+rVV10", "program": "our DFT code", "energy_above_hull_meV_per_atom": 17, "magnetic_order": "none"}, "notes_on_the_results": {"notes": ["The supercell has 48 atoms, and its images lie 10.7 Å apart. In that cell, at one mean-value k-point, away from Γ, VASP relaxed one starting distortion with PBEsol, and then with r²SCAN+rVV10 the lowest that stayed localised. In r²SCAN+rVV10, at that k-point, the undistorted cell's lowest empty orbital is 51% on Te, 39% on Ga and 6% on Ag, counting only what lies within spheres about the atoms, which would miss much of it if it is s-like.", "No self-trapped electron was found. Held on a single Ga (one with 4 Te neighbours), it costs 0.78 eV more than a free electron at the conduction-band bottom, and is on the verge of spreading out. So the trapping energy is given as 0. A large polaron, wider than the cell, isn't ruled out."]}, "run_times": {"this_property": ["Our DFT code, r²SCAN single point, 2 runs (6 atoms): 7 s (48 k-points) and 25 s (192 k-points) on 4 vCPUs (Intel Xeon).", "Our DFT code, r²SCAN single point with band energies, 2 runs (6 atoms, 135 k-points): 16 s (bands at 16 k-points) and 43 s (bands at 204 k-points) on 4 vCPUs (Intel Xeon 6975P-C).", "Our DFT code, r²SCAN DFPT permittivity and Born charges with their ground state (6 atoms, 48 k-points): 2.8 min on 4 vCPUs (AMD EPYC 9R45).", "Our DFT code, r²SCAN DFPT Γ-point phonons with their ground state (6 atoms, 48 k-points): 9.1 min on 4 vCPUs (AMD EPYC 9R45).", "pydefect, finite-size charge corrections, 2 runs: 3 s each on 4 vCPUs (AMD EPYC)."]}}